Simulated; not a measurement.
{"formula": "La2Rh3AuSb4", "space_group": "P-4m2", "property": "relaxed structure and formation energy", "method": {"name": "r²SCAN", "program": "dft", "known_error": "On compounds other than oxides and halides in our tests, it missed measured formation enthalpies by 0.06 eV per atom and volumes by 1.6% on average. Its competing phases and elements may have used any of our builds. Put on one zero, their energies agreed within 0.13 meV per atom in nine of ten, but about one magnetic run in fifty ended in another state."}, "notes": ["A learned potential took the relaxation's first steps, and DFT finished it. No distortion of lower symmetry was looked for, except any that an order of spins or orbitals brings, so the crystal may be unstable against one.", "The values with spin–orbit coupling rest on a further run, with no atom moved. All the others leave it out.", "The hull is built from a list of measured and predicted phases of these elements, in the same method. Most of those were relaxed by a learned potential and then loosely by DFT, which in a few left the potential's cell as it was.", "In our tests the cohesive energies of 22 transition metals missed by 0.4 eV per atom on average, and a compound carries its elements' errors in proportion.", "The states at the Fermi level are averaged over about 0.1 eV.", "A label such as Rh1 counts that element's sites, in the structure's order.", "The formation energy is relative to double hcp La, fcc Rh, fcc Au and rhombohedral Sb.", "Our list of phases has no other structure of this formula, so none was compared."], "values": {"formation_energy_eV_per_atom": -0.88, "energy_above_hull_meV_per_atom": 38, "cohesive_energy_eV_per_atom": 4.66, "band_gap_eV": 0.0, "states_at_fermi_level_per_eV_per_atom": 0.39, "unenhanced_sommerfeld_coefficient_mJ_per_K2_per_mol_of_atoms": 0.92, "density_g_per_cm3": 9.41, "volume_Å3_per_atom": 22.41, "magnetic_order": "none", "formation_energy_with_spin_orbit_eV_per_atom": -0.878, "band_gap_with_spin_orbit_eV": 0.0, "states_at_fermi_level_with_spin_orbit_per_eV_per_atom": 0.39, "dimensions_of_bonding": 3, "is_polar": false, "nearest_neighbours_Å": {"Rh–Sb": 2.58, "Au–Sb": 2.73, "La–Sb": 3.47}, "neighbours": {"La": "8 Sb (4 at 3.47 and 4 at 3.50 Å), 6 Rh (2 at 3.48 and 4 at 3.57 Å) and 2 Au at 3.48 Å [1 more Sb at 4.04 Å]", "Rh1": "4 Sb at 2.73 Å, 4 Au at 3.27 Å and 4 La at 3.48 Å", "Rh2": "5 Sb (1 at 2.58 and 4 at 2.61 Å) and 4 La at 3.57 Å", "Au": "4 Sb at 2.73 Å, 4 Rh at 3.27 Å and 4 La at 3.48 Å", "Sb1 and Sb2": "4 Rh at 2.61 Å, 4 Sb at 3.27 Å and 4 La at 3.50 Å", "Sb3": "3 Rh (1 at 2.58 and 2 at 2.73 Å), 2 Au at 2.73 Å and 4 La at 3.47 Å [1 more La at 4.04 Å]"}, "lowest_mixture_of_other_formulas": [{"formula": "LaRh2Sb2", "space_group": "P4/nmm", "share_of_atoms": 0.591, "formation_energy_eV_per_atom": -0.944, "structure_is_by_analogy": true}, {"formula": "La3Au3Sb4", "space_group": "I-43d", "share_of_atoms": 0.25, "formation_energy_eV_per_atom": -1.086, "structure_is_from": "the Materials Project"}, {"formula": "RhSb", "space_group": "Pnma", "share_of_atoms": 0.128, "formation_energy_eV_per_atom": -0.524, "structure_is_from": "the Materials Project"}, {"formula": "La14Au51", "space_group": "P-6", "share_of_atoms": 0.032, "formation_energy_eV_per_atom": -0.712, "structure_is_from": "the Materials Project"}], "energy_above_that_mixture_meV_per_atom": 38}, "structure": {"cell": {"a": 4.631, "c": 10.452}, "sites": [["La", "2g", 0, 0.5, 0.2487], ["Rh", "1a", 0, 0, 0], ["Rh", "2g", 0, 0.5, 0.6155], ["Au", "1b", 0.5, 0.5, 0], ["Sb", "1c", 0.5, 0.5, 0.5], ["Sb", "1d", 0, 0, 0.5], ["Sb", "2g", 0, 0.5, 0.8624]], "relaxed_in": "r²SCAN", "before_relaxation": {"source": "a calculated one from the Alexandria database", "space_group": "P-4m2", "cell": {"a": 4.653, "c": 10.509}, "sites": [["La", "2g", 0, 0.5, 0.2481], ["Rh", "1a", 0, 0, 0], ["Rh", "2g", 0, 0.5, 0.6168], ["Au", "1b", 0.5, 0.5, 0], ["Sb", "1c", 0.5, 0.5, 0.5], ["Sb", "1d", 0, 0, 0.5], ["Sb", "2g", 0, 0.5, 0.8623]]}}, "notes_on_the_results": {"notes": ["No lower state came from starting with parallel or opposed spins."]}, "run_times": {"relaxation_and_ground_state": ["The learned potential PET-MAD, first guess at the structure, which DFT may not use (10 atoms): 12 s on 4 vCPUs (Intel Xeon).", "r²SCAN single point, 8 runs: from 10 s (10 atoms, 144 k-points, light settings) to 51 s (20 atoms, 72 k-points, spin-polarised, light settings) on 4 vCPUs (AMD EPYC), summing to 4.1 min.", "r²SCAN single point (20 atoms, 72 k-points, spin-polarised, light settings): 20 s on 16 vCPUs (AMD EPYC).", "r²SCAN relaxation (10 atoms, 192 k-points, 5 steps): 10 s on 16 vCPUs (AMD EPYC).", "r²SCAN single point with band energies (10 atoms, 196 k-points, bands at 121 k-points): 14 s on 16 vCPUs (AMD EPYC).", "r²SCAN single point with density of states (10 atoms, 147 k-points, 1,176-point k-mesh for the density of states): 14 s on 16 vCPUs (AMD EPYC).", "r²SCAN+SOC single point with density of states (10 atoms, 147 k-points, 1,176-point k-mesh for the density of states): 51 s on 16 vCPUs (AMD EPYC).", "Together these used 46 vCPU-minutes."]}}